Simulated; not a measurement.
{"material": "amorphous Sb₆₀Te₄₀", "family": "selector and phase-change alloys", "design": {"base": "Sb", "second": "Te", "second_percent": 40, "third": null, "third_percent": 0, "fourth": null, "fourth_percent": 0}, "nominal_atomic_percent": {"Sb": 60.0, "Te": 40.0}, "method": "A learned potential (a NEP) cooled 6 melts of about 100 atoms (starting temperature 1200 K) at 2.1 to 6.3 K/ps, under 0.3 GPa, and another, PET-MAD, annealed them. r²SCAN+rVV10 then relaxed each glass's atoms and volume at 0 K. The melts were cooled under a load, which was chosen to bring six trial glasses near their measured densities. So fast a quench leaves more disorder than a real glass has, and the composition may really crystallise or unmix. The cells were relaxed in r²SCAN+rVV10 at one k-point, without spin, first by VASP and then more tightly by our DFT code, which moved a cell's atoms by up to 0.51 Å. The density, the neighbours, the spectrum and HSE06's levels are our DFT code's, of the cells as it left them. The moduli, the formation energy and any dielectric constant are VASP's, of the cells as VASP had left them. A cell counts as relaxed if no force is over 0.15 eV/Å. A learned potential proposes how the ions follow a strain or a field, and directions in which it slides are pinned. That can leave one cell's modulus a fifth too high. The moduli are Voigt's averages, an upper bound. Neighbours are counted within 0.4 Å of the sum of their covalent radii but not across four-membered rings, and their means are over the atoms. The mean bond length averages each kind of bond's median. The formation energy is from the elements' crystals and molecules, whose runs had their own cutoff and k-meshes, with no correction. The electrons' responses are plain r²SCAN's. The spectrum is our DFT code's, of independent electrons on a 2×2×2 mesh, with the empty bands raised by HSE06's shift. Tauc's line is fitted where α is 100,000 to 400,000 per cm. The index is at 1550 nm, from that spectrum alone. The index leaves out the defects' absorption, below the Tauc gap or under 0.25 eV in r²SCAN. A nearly gapless cell's index can be a fifth from the others'. In plain r²SCAN the mean gap of the cells is 0.38 eV at Γ, but 0.18 eV on the spectrum's mesh, so a gap at Γ can overstate a cell's band gap.", "check_against_measurements": {"summary": "Against measurements on chalcogenide films and glasses, this method's mean error, and its root-mean-square error in a change, were: density 3% low and 4% (32 cases, and 1 with no value); Young's modulus 14% low and 20% (32 cases); index 7% high and 11% (18 cases); dielectric constant κ 4% high and 24% (8 cases, and 2 with no value); Tauc gap 22% low and 29% (27 cases). Over amorphous materials of all sorts, they were 1% high and 2% for 50 bond lengths, and 1% high and 13% for 53 coordination numbers. Between like materials the Tauc gap did no better than predicting no change. There were too few cases to judge dielectric constant κ. No formation energy or thermal conductivity was compared. The check didn't have our DFT code's relaxation, spectra and levels, so the errors with those are untested.", "properties": {"density": {"bar": "met", "least_change_taken_as_resolved": "10%"}, "Young's modulus": {"bar": "missed, with an error in a change of 20%, against a bar of 13% and 44% for predicting no change", "least_change_taken_as_resolved": "22%"}, "refractive index": {"bar": "missed, with an error in a change of 11%, against a bar of 3.5% and 22% for predicting no change", "least_change_taken_as_resolved": "13%"}, "mean bond length": {"bar": "missed, with an error in a change of 2.7% among films, against a bar of 2% and 22% for predicting no change", "least_change_taken_as_resolved": "4%"}, "mean coordination number": {"bar": "missed, with an error in a change of 13% (15% among films), against a bar of 10% and 69% for predicting no change", "least_change_taken_as_resolved": "17%"}}, "failed": {"Tauc gap, between like materials": "an error in a change of 29%, against a bar of 9% and 24% for predicting no change"}}, "density_g_per_cm3": {"mean": 5.999, "standard_error": 0.032, "cells": 6}, "youngs_modulus_gpa": null, "refractive_index": {"mean": 5.457, "standard_error": 0.115, "cells": 6}, "tauc_gap_ev": {"mean": 0.44, "standard_error": 0.089, "cells": 6}, "mean_coordination": {"mean": 2.763, "standard_error": 0.028, "cells": 6}, "mean_bond_length_angstrom": {"mean": 2.893, "standard_error": 0.006, "cells": 6}, "formation_energy_ev_per_atom": {"mean": 0.05, "standard_error": 0.002, "cells": 6}, "reuss_lower_bound_on_youngs_modulus_gpa": null, "neighbours": {"Sb": {"Sb": {"number": 1.767, "median_distance_angstrom": 2.91}, "Te": {"number": 1.408, "median_distance_angstrom": 2.883}}, "Te": {"Sb": {"number": 2.112, "median_distance_angstrom": 2.883}, "Te": {"number": 0.033, "median_distance_angstrom": 2.803}}}, "spectrum": {"note": "Near and below the gap it includes the defect states that so fast a quench leaves. There one cell's transition can dominate, and so coarse a mesh can exaggerate it. Points that those lowest transitions dominate are left out.", "photon_energy_ev": [0.9, 1.4, 1.9, 2.4, 2.9, 3.4], "epsilon_2": [13.054, 21.154, 25.349, 25.399, 22.0, 17.763]}, "each_cells_hse06_gap_between_levels_at_gamma_ev": [0.657, 0.455, 0.684, 0.563, 0.522, 0.378], "hse06_shift_of_the_spectrum_ev": 0.213, "each_cells_refractive_index": [5.562, 5.369, 5.241, 5.516, 5.97, 5.176], "notes_on_the_results": {"why_null": "Values of youngs_modulus_gpa and reuss_lower_bound_on_youngs_modulus_gpa that aren't known to be sound are left out.", "remarks": ["6 of the 6 melts showed Bragg peaks at first, and ended amorphous only when cooled again, faster.", "Cell 1 gave no response to a field. As VASP had left it, its gap in r²SCAN is under 0.25 eV, which is too narrow for a finite field.", "Cell 2 gave no response to a field. As VASP had left it, its gap in r²SCAN is under 0.25 eV, which is too narrow for a finite field.", "Cell 3 gave no response to a field. As VASP had left it, its Born charges missed their sum rule by over 0.1 e an atom, as a stalled run's can, and it is left out.", "Cell 4 gave no response to a field. As VASP had left it, its gap in r²SCAN is under 0.25 eV, which is too narrow for a finite field.", "HSE06's highest filled and lowest empty levels at Γ may be a defect's.", "HSE06's shift is how much further apart it puts the six levels on each side of the gap, on average, than r²SCAN does.", "Tauc's line is fitted to the cells' mean r²SCAN spectrum of independent electrons, raised by HSE06's shift, where α is 100,000 to 400,000 cm⁻¹.", "The cells that have a spectrum have a mean density of 5.999 g/cm³.", "These cells' mean spectrum absorbs at the index's wavelength (α is about 90,000 cm⁻¹), so that figure is the real part."]}, "run_times": ["melt and quench on a learned NEP in LAMMPS, and an anneal on PET-MAD-S 1.6, 6 runs (100 atoms): 1,214 to 1,377 s each on 4 vCPUs (AMD EPYC).", "r²SCAN+rVV10 relaxation in our DFT code, 6 runs (100 atoms): 82 to 200 s each on 8 vCPUs (Intel Xeon).", "r²SCAN optical spectrum and HSE06 levels in our DFT code, 6 runs (100 atoms): 186 to 379 s each on 16 vCPUs (Intel Xeon)."]}